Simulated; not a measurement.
{"material": "C2/c Cu₆Sn₅(001) on Im-3m Nb(110)", "family": "joints between two conductors", "design": {"substrate": "Nb", "film": "Cu6Sn5", "fit": 1}, "method": "One abrupt interface between two stoichiometric slabs in vacuum, at 0 K, with the film strained to the substrate. Indices are on the axes of each space group's standard setting. Each crystal was relaxed beforehand in r²SCAN+rVV10 in VASP. The learned potential PET-MAD ranked its faces and endings, and with D3 chose the arrangement, and but for magnetic metals and some other magnets set the film's thinning and inner displacements and each slab's far face, which DFT holds as they are. r²SCAN+rVV10 in our DFT code (PAW, 480 eV, dipole correction) relaxed up to 6 Å on each side of the interface, and the same atoms of each slab alone, for up to three pairs of endings. The values are those of the pair with the highest work of separation less the cost of its two cuts, which is the potential's less what the bare slabs gain in DFT.", "check_against_measurements": {"summary": "The works were compared with published values for 30 pairs. The 6 pairs of solid elements, whose values rest on estimated surface energies, were 0.27 J/m² off (root mean square), but the 24 of a metal on a carbide, nitride or boride, mostly measured as liquid drops and then raised by 28% (the median by which the solid metals' calculated surface energies exceed their liquids' measured surface tensions), were 1.3 J/m² too high on average, and their differences hardly beat predicting none (1.15 against 1.26 J/m²). The work functions of 41 faces, nearly all of elements, were 0.31 eV off, and 0.11 eV too low on average. Works between other compounds, and the distance, are unchecked. About a fifth of the library was added after this comparison: most of its magnets, ordered alloys and semimetals, every crystal of over 24 atoms, and those with Pr, Nd or a noble gas.", "properties": {"work of separation": {"bar": "missed, with an error in a change of 1.18 J/m², against a bar of 0.45 and 1.44 for predicting no change", "least_change_taken_as_resolved": "1.45 J/m²"}, "contact potential": {"bar": "missed, with an error in a change of 0.41 eV, against a bar of 0.30 and 0.82 for predicting no change", "least_change_taken_as_resolved": "0.45 eV"}}}, "warnings": ["Nothing tests how far the two crystals would react in time, or whether this interface could be grown. Other faces, endings or oxygen contents can give very different values."], "substrate": {"formula": "Nb", "space_group": "Im-3m", "lattice_lengths_A": [3.294, 3.294, 3.294], "face": "(110)", "cells_in_the_ending": 1, "outer_planes_before_relaxing": "Nb, Nb at 2.3 Å", "bare_work_function_eV": 4.68}, "film": {"formula": "Cu6Sn5", "space_group": "C2/c", "lattice_lengths_A": [10.944, 7.237, 9.824], "face": "(001)", "cells_in_the_ending": 1, "outer_planes_before_relaxing": "Cu, Sn at 0.3 Å, Cu at 0.9 Å, CuSn at 1.4 Å", "on_the_relaxed_bare_face": "each element's outermost atom lies at a depth of 0.0 Å for Sn and 0.0 Å for Cu", "note": "The lattice lengths are the unstrained crystal's, and the bare levels the strained film's.", "bare_work_function_eV": 4.43}, "fit": "2 cells of Cu₆Sn₅(001) on 10 of Nb(110), with [110] along [001], in 76.7 Å² and 116 atoms; the film is strained by +0.6% and −3.7% in the plane and +1.8% along its normal", "values": {"work_of_separation_J_per_m2": 3.02, "shortest_distance_across_A": 2.54, "contact_potential_eV": -0.25}, "standard_errors": {"work_of_separation_J_per_m2": 0.02, "contact_potential_eV": 0.02, "shortest_distance_across_A": 0.01}, "definitions": {"work_of_separation_J_per_m2": "The energy to part the interface into two relaxed slabs, with the film still strained.", "shortest_distance_across_A": "The shortest distance between an atom of the substrate and one of the film.", "contact_potential_eV": "The film's work function less the substrate's, on the bare faces that join.", "standard_errors": "Rough allowances for tied endings, a field in a slab, charge in r²SCAN's bands or a semimetal's gap on the k-mesh. They aren't statistical, and leave out the method's own error."}, "search": ["the learned potential PET-MAD, with D3's dispersion, relaxed 30 placings of 3 pairs of endings, and has a work of separation of 3.10 J/m² for this one", "Cu₆Sn₅ ends, before relaxing and in one cell of its face, in Cu, Sn at 0.3 Å, Cu at 0.9 Å, CuSn at 1.4 Å"], "other_endings": ["in the same DFT with Cu₆Sn₅ ending in Cu, CuSn at 0.9 Å, Sn at 1.3 Å, Cu at 2.1 Å, which ranks 0.10 J/m² behind: contact potential −0.21 eV and work of separation 2.98 J/m², with a bare work function of 4.47 eV for Cu₆Sn₅ and Cu–Nb nearest across (its joined cell's furthest atom, of Cu, moved 2.27 Å; less sure, for a rearranged joined cell and a rearranged bare slab)", "in the same DFT with Cu₆Sn₅ ending in CuSn, Sn at 0.6 Å, Cu at 1.3 Å, Sn at 1.7 Å, which ranks 0.14 J/m² behind: contact potential −0.15 eV and work of separation 2.88 J/m², with a bare work function of 4.53 eV for Cu₆Sn₅ and Cu–Nb nearest across (its joined cell's furthest atom, of Cu, moved 1.37 Å; less sure, for a rearranged joined cell)", "another pair of endings ties with the first, in this ranking or in the potential's alone, so its values could have come first"], "bonding": "shortest distance across 2.54 Å (Cu–Nb, the film's atom first); contacts within 1.17 times their covalent radii and 0.7 Å of both atoms' shortest: Cu–Nb 24.8 per nm² at 2.54–3.39 Å, Sn–Nb 15.6 per nm² at 2.76–3.29 Å", "structure": {"cell_A": [[-3.804, -5.379, 0.0], [10.461, -5.379, 0.0], [0.0, 0.0, 38.4]], "symbols": "Nb Nb Nb Nb Nb Nb Nb Nb Nb Nb Nb Nb Nb Nb Nb Nb Nb Nb Nb Nb Nb Nb Nb Nb Nb Nb Nb Nb Nb Nb Nb Nb Nb Nb Nb Nb Nb Nb Nb Nb Nb Nb Nb Nb Nb Nb Nb Nb Nb Nb Sn Cu Sn Cu Sn Cu Cu Sn Cu Sn Cu Sn Cu Sn Cu Sn Cu Cu Sn Cu Sn Cu Sn Cu Sn Cu Sn Cu Cu Sn Cu Sn Cu Sn Cu Sn Cu Sn Cu Cu Sn Cu Sn Cu Sn Cu Sn Cu Sn Cu Cu Sn Cu Sn Cu Sn Cu Sn Cu Sn Cu Cu Sn Cu Sn Cu", "substrate_atoms": 50, "positions_from_the_learned_potential_A": [[-0.95, -5.38, 6.83], [-0.0, -4.04, 9.05], [-0.95, -5.38, 11.4], [0.01, -4.08, 13.7], [-1.03, -5.4, 16.08], [-1.9, -2.69, 6.83], [9.51, -6.73, 9.05], [-1.9, -2.69, 11.4], [9.5, -6.74, 13.67], [8.5, -8.05, 15.97], [2.85, -8.07, 6.83], [3.8, -6.73, 9.05], [2.85, -8.07, 11.4], [3.8, -6.7, 13.74], [2.89, -7.95, 15.94], [1.9, -5.38, 6.83], [2.85, -4.04, 9.05], [1.9, -5.38, 11.4], [2.9, -4.04, 13.8], [1.83, -5.39, 16.17], [0.95, -2.69, 6.83], [1.9, -1.35, 9.05], [0.95, -2.69, 11.4], [1.94, -1.37, 13.72], [0.99, -2.77, 15.81], [-0.0, -0.0, 6.83], [7.61, -9.42, 9.05], [0.0, 0.0, 11.4], [7.59, -9.41, 13.72], [10.41, -5.43, 15.93], [5.7, -8.07, 6.83], [6.65, -6.73, 9.05], [5.71, -8.07, 11.4], [6.66, -6.71, 13.75], [5.76, -8.1, 16.17], [4.75, -5.38, 6.83], [5.7, -4.04, 9.05], [4.75, -5.38, 11.4], [5.71, -4.0, 13.75], [4.9, -5.44, 16.02], [3.8, -2.69, 6.83], [0.95, -6.73, 9.05], [3.8, -2.69, 11.4], [0.94, -6.72, 13.82], [3.8, -2.61, 16.38], [7.61, -5.38, 6.83], [4.75, -9.42, 9.05], [7.61, -5.38, 11.4], [4.75, -9.39, 13.73], [7.66, -5.33, 16.05], [-2.85, -4.59, 31.57], [6.58, -3.42, 31.11], [5.28, -7.69, 31.16], [-0.39, -1.12, 30.26], [7.56, -5.59, 30.13], [6.12, -9.6, 29.33], [3.96, -8.45, 28.86], [-1.97, -3.03, 28.94], [6.21, -7.26, 28.45], [4.02, -5.98, 27.82], [6.53, -4.94, 27.56], [5.19, -9.28, 26.75], [2.81, -8.09, 26.47], [7.55, -6.92, 26.16], [10.07, -5.85, 25.39], [5.44, -4.81, 25.08], [6.52, -8.91, 24.45], [-1.66, -2.36, 24.0], [4.24, -7.72, 23.96], [6.61, -6.58, 23.52], [8.96, -5.27, 22.95], [6.55, -4.28, 22.58], [7.52, -8.53, 21.82], [2.86, -7.42, 21.52], [5.33, -6.22, 21.1], [6.27, -10.54, 20.51], [7.59, -4.21, 20.07], [6.04, -8.24, 19.7], [4.2, -7.43, 18.27], [9.15, -6.56, 18.45], [6.45, -6.33, 18.28], [-2.78, -4.26, 18.32], [6.16, -3.96, 17.96], [4.28, -4.59, 31.57], [-0.55, -3.42, 31.11], [1.95, -2.31, 31.16], [2.94, -6.5, 30.26], [0.43, -5.59, 30.13], [2.79, -4.22, 29.33], [0.63, -3.07, 28.86], [5.16, -3.03, 28.94], [2.88, -1.88, 28.45], [0.69, -0.6, 27.82], [-0.61, -4.94, 27.56], [1.87, -3.9, 26.75], [-0.52, -2.71, 26.47], [0.42, -6.92, 26.16], [2.94, -5.85, 25.39], [-1.69, -4.81, 25.08], [3.19, -3.53, 24.45], [1.66, -7.74, 24.0], [0.91, -2.34, 23.96], [-0.52, -6.58, 23.52], [1.79, -5.29, 23.0], [-0.61, -4.25, 22.6], [4.21, -3.16, 21.88], [-0.5, -1.96, 21.62], [-1.83, -6.19, 21.17], [2.92, -5.12, 20.73], [0.65, -3.87, 20.27], [2.98, -2.66, 19.65], [1.38, -1.61, 18.07], [1.65, -7.04, 18.97], [-0.49, -5.76, 18.77], [3.66, -4.73, 18.37], [-0.23, -3.54, 17.92]], "relaxed_positions_A": [[-0.95, -5.38, 6.83], [-0.0, -4.04, 9.05], [-0.95, -5.38, 11.4], [-0.0, -4.07, 13.68], [-1.01, -5.41, 16.08], [-1.9, -2.69, 6.83], [9.51, -6.73, 9.05], [-1.9, -2.69, 11.4], [9.5, -6.73, 13.67], [8.5, -8.05, 15.98], [2.85, -8.07, 6.83], [3.8, -6.73, 9.05], [2.85, -8.07, 11.4], [3.82, -6.7, 13.69], [2.89, -7.95, 15.89], [1.9, -5.38, 6.83], [2.85, -4.04, 9.05], [1.9, -5.38, 11.4], [2.88, -4.05, 13.75], [1.8, -5.36, 16.14], [0.95, -2.69, 6.83], [1.9, -1.35, 9.05], [0.95, -2.69, 11.4], [1.92, -1.37, 13.7], [0.97, -2.77, 15.83], [-0.0, -0.0, 6.83], [7.61, -9.42, 9.05], [0.0, 0.0, 11.4], [7.59, -9.41, 13.68], [10.43, -5.44, 15.94], [5.7, -8.07, 6.83], [6.65, -6.73, 9.05], [5.71, -8.07, 11.4], [6.66, -6.71, 13.71], [5.76, -8.1, 16.11], [4.75, -5.38, 6.83], [5.7, -4.04, 9.05], [4.75, -5.38, 11.4], [5.72, -4.01, 13.7], [4.89, -5.43, 15.98], [3.8, -2.69, 6.83], [0.95, -6.73, 9.05], [3.8, -2.69, 11.4], [0.94, -6.72, 13.77], [3.81, -2.63, 16.29], [7.61, -5.38, 6.83], [4.75, -9.42, 9.05], [7.61, -5.38, 11.4], [4.76, -9.4, 13.7], [7.67, -5.35, 16.03], [-2.85, -4.59, 31.61], [6.58, -3.42, 31.15], [5.28, -7.7, 31.2], [-0.38, -1.12, 30.3], [7.56, -5.6, 30.16], [6.12, -9.6, 29.36], [3.96, -8.45, 28.9], [-1.97, -3.04, 28.97], [6.21, -7.27, 28.49], [4.02, -5.98, 27.86], [6.53, -4.94, 27.59], [5.2, -9.28, 26.78], [2.81, -8.09, 26.5], [7.55, -6.93, 26.2], [10.07, -5.85, 25.43], [5.44, -4.81, 25.12], [6.52, -8.91, 24.48], [-1.66, -2.37, 24.04], [4.24, -7.72, 24.0], [6.61, -6.58, 23.56], [8.97, -5.26, 22.98], [6.56, -4.28, 22.61], [7.51, -8.54, 21.87], [2.87, -7.41, 21.59], [5.32, -6.19, 21.12], [6.26, -10.54, 20.52], [7.6, -4.18, 20.1], [6.06, -8.21, 19.73], [4.2, -7.47, 18.23], [9.11, -6.55, 18.48], [6.4, -6.32, 18.27], [-2.81, -4.25, 18.32], [6.16, -3.94, 17.96], [4.28, -4.59, 31.61], [-0.55, -3.42, 31.15], [1.95, -2.32, 31.2], [2.95, -6.5, 30.3], [0.43, -5.6, 30.16], [2.79, -4.22, 29.36], [0.63, -3.08, 28.9], [5.17, -3.04, 28.97], [2.88, -1.89, 28.49], [0.7, -0.6, 27.86], [-0.6, -4.94, 27.59], [1.87, -3.9, 26.78], [-0.51, -2.71, 26.5], [0.42, -6.93, 26.2], [2.94, -5.85, 25.43], [-1.69, -4.81, 25.12], [3.19, -3.53, 24.48], [1.67, -7.75, 24.04], [0.91, -2.34, 24.0], [-0.52, -6.58, 23.56], [1.8, -5.29, 23.02], [-0.62, -4.26, 22.63], [4.21, -3.17, 21.92], [-0.5, -1.96, 21.68], [-1.85, -6.19, 21.2], [2.91, -5.14, 20.71], [0.65, -3.85, 20.28], [2.99, -2.66, 19.67], [1.35, -1.61, 18.11], [1.65, -7.03, 18.95], [-0.51, -5.77, 18.78], [3.66, -4.73, 18.35], [-0.26, -3.55, 17.94]], "largest_force_eV_per_A": 0.04}, "run_times": ["structure search with the learned potential PET-MAD and D3 (116 atoms): 329 s on 16 vCPUs (AMD EPYC).", "r²SCAN+rVV10 relaxation of a slab in our DFT code, 7 runs (50 to 116 atoms): 25 to 737 s each on 16 vCPUs (AMD EPYC).", "r²SCAN+rVV10 single point of a slab in our DFT code, 3 runs (116 atoms): 193 to 416 s each on 60 vCPUs (AMD EPYC, Intel Xeon).", "r²SCAN+rVV10 single point of a slab in our DFT code, 4 runs (50 to 66 atoms): 31 to 176 s each on 16 vCPUs (AMD EPYC)."]}